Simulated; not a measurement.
{"material": "amorphous Hf₀.₈Ta₀.₂O₁.₂₈N₀.₅₅ on 4H-SiC", "family": "amorphous insulators on GaN and silicon carbide", "design": {"channel": "4H-SiC", "host": "Hf", "guest": "Ta", "share": 0.2, "nitrogen": 0.3}, "what": "one cell of amorphous Hf₀.₈Ta₀.₂O₁.₂₈N₀.₅₅", "formula": "Hf28Ta7N19O45", "method": "Quenched from the melt with the learned potential PET-MAD, which also gave the vibrations, and relaxed with its cell in r²SCAN (our DFT code). The gap with vibrations is from one snapshot, so its difference from the gap at rest is noisy. A gap is at Γ. It passes over one filled level for every 20 anions, and up to as many empty ones that are spread over fewer than ten atoms. The optical permittivity is from r²SCAN in VASP.", "check_against_measurements": {"summary": "Barriers for holes were compared with 18 photoemission values from three groups, mostly of simple oxides on GaN. A change of insulator within one group's values was 0.63 eV off, against 1.03 eV for predicting no change, but among the metal oxides alone it was hardly better than predicting no change. Barriers for electrons failed the same check (1.6 eV off, no better than no change), and oxynitrides, the interface's own dipole and the other properties are unchecked.", "properties": {"barrier for holes": {"bar": "missed, with an error in a change of 0.63 eV, where 0.5 was allowed and predicting no change gives 1.03", "least_change_taken_as_resolved": "0.65 eV"}}, "failed": {"barrier for electrons": "an error in a change of 1.63 eV, against a bar of 0.50 and 1.60 for predicting no change"}}, "known_limit": "Against 12 measured cases on GaN and SiC, ten of this method's conduction edges were within about 0.8 eV, as often high as low. MgO's was about 3 eV too low, and that of an oxide of Al and Ti 1.5 eV too high. So a change in the barrier for electrons between insulators was no better than predicting none.", "caveats": ["By our own rule, a cell is partly crystallised if its cations' strongest Bragg peak is over half a perfect crystal's. Glassy ones have 0.15 to 0.4 of it, and some lie between.", "The hybrid's gaps of these glasses can miss those of real films by about 2 eV either way. Silica's is 9.9 eV against a measured 8.9 (Afanas'ev and Stesmans, 2000), and MgO's barriers on GaN are 2.3 eV for holes and 0.1 for electrons, against a measured 1.2 and 2.8 (Supardan and colleagues, 2019)."], "quench_ps": 13.8, "partly_crystallised": false, "density_g_cm3": 8.886, "optical_permittivity_zz": 4.931, "gap_ev": {"r2scan": 3.317, "hse06": 4.158, "dielectric_dependent_pbe0": 4.528, "dielectric_dependent_pbe0_with_vibrations": 4.317}, "cations": {"Hf": {"anions_around": 6.179, "median_bond_angstrom": 2.116}, "Ta": {"anions_around": 5.571, "median_bond_angstrom": 2.004}}, "largest_force_left_ev_angstrom": 0.027, "structure_from_learned_potential": {"lattice_angstrom": [[11.056, 0.0, 0.0], [0.0, 11.056, 0.0], [0.0, 0.0, 11.056]], "sites_fractional": [["Hf", 0.5152, 0.0089, 0.7227], ["O", 0.4041, 0.33, 0.955], ["N", 0.017, 0.8249, 0.0619], ["O", 0.1813, 0.1731, 0.714], ["Hf", 0.0498, 0.6235, 0.3534], ["Hf", 0.5639, 0.2362, 0.9213], ["Ta", 0.447, 0.317, 0.4052], ["Hf", 0.2775, 0.4738, 0.9315], ["O", 0.2712, 0.0483, 0.359], ["N", 0.8713, 0.405, 0.1071], ["N", 0.8919, 0.6382, 0.9439], ["Hf", 0.7145, 0.1895, 0.4219], ["N", 0.7434, 0.3637, 0.8291], ["O", 0.5912, 0.0099, 0.553], ["N", 0.6444, 0.5492, 0.3204], ["Hf", 0.9549, 0.1189, 0.6037], ["Hf", 0.5702, 0.5461, 0.4987], ["N", 0.274, 0.4436, 0.7383], ["Hf", 0.7803, 0.4862, 0.9685], ["Ta", 0.8048, 0.4983, 0.2715], ["O", 0.7097, 0.1705, 0.037], ["O", 0.1121, 0.4786, 0.2733], ["O", 0.9184, 0.0916, 0.7749], ["O", 0.8967, 0.5245, 0.4078], ["Ta", 0.1424, 0.1628, 0.3177], ["Hf", 0.0299, 0.7773, 0.5964], ["O", 0.475, 0.6817, 0.2107], ["O", 0.0232, 0.7403, 0.7832], ["Hf", 0.7087, 0.8577, 0.5474], ["Hf", 0.3519, 0.981, 0.0092], ["Hf", 0.3346, 0.2711, 0.7029], ["O", 0.7073, 0.6061, 0.1104], ["O", 0.6907, 0.5085, 0.6362], ["O", 0.5684, 0.8361, 0.7269], ["Hf", 0.8359, 0.7573, 0.0823], ["Hf", 0.2914, 0.5702, 0.6045], ["O", 0.685, 0.6296, 0.8438], ["Hf", 0.3244, 0.7152, 0.1153], ["O", 0.2483, 0.7221, 0.9387], ["N", 0.844, 0.7683, 0.6341], ["Hf", 0.218, 0.0036, 0.7372], ["N", 0.8409, 0.0106, 0.5106], ["O", 0.35, 0.5301, 0.0994], ["N", 0.7963, 0.8689, 0.9082], ["O", 0.0702, 0.1747, 0.4663], ["Ta", 0.7061, 0.3383, 0.659], ["Hf", 0.3465, 0.2514, 0.1191], ["O", 0.5281, 0.914, 0.3014], ["O", 0.3607, 0.0084, 0.6161], ["N", 0.5368, 0.1482, 0.3432], ["O", 0.3345, 0.8427, 0.4311], ["O", 0.0827, 0.9478, 0.6349], ["Hf", 0.8102, 0.0547, 0.9038], ["O", 0.779, 0.3214, 0.3062], ["O", 0.9098, 0.6476, 0.2192], ["Hf", 0.5626, 0.5055, 0.7997], ["Hf", 0.5297, 0.5132, 0.151], ["N", 0.7788, 0.083, 0.2716], ["O", 0.5298, 0.3302, 0.737], ["O", 0.2016, 0.3332, 0.0374], ["O", 0.1965, 0.7014, 0.2549], ["N", 0.8257, 0.2495, 0.5753], ["O", 0.3733, 0.9293, 0.8267], ["O", 0.7036, 0.8625, 0.1548], ["O", 0.3658, 0.2314, 0.5304], ["O", 0.4799, 0.3566, 0.2225], ["Hf", 0.1934, 0.872, 0.327], ["O", 0.5886, 0.7337, 0.4752], ["Hf", 0.8528, 0.2134, 0.1568], ["Hf", 0.4159, 0.7496, 0.8086], ["O", 0.1764, 0.9875, 0.9205], ["Hf", 0.8987, 0.9484, 0.3518], ["N", 0.1072, 0.5387, 0.9863], ["Hf", 0.604, 0.0474, 0.1992], ["O", 0.1215, 0.6192, 0.5333], ["N", 0.4763, 0.113, 0.0651], ["O", 0.5995, 0.4314, 0.9953], ["Hf", 0.4264, 0.9988, 0.4403], ["O", 0.4184, 0.1472, 0.8143], ["O", 0.7733, 0.8197, 0.3786], ["Ta", 0.0728, 0.7019, 0.9433], ["O", 0.227, 0.1106, 0.1099], ["N", 0.0314, 0.8134, 0.4118], ["O", 0.2796, 0.2731, 0.295], ["N", 0.3975, 0.4825, 0.4645], ["O", 0.4345, 0.587, 0.8951], ["N", 0.0588, 0.0097, 0.2574], ["N", 0.6009, 0.3377, 0.4924], ["Hf", 0.0642, 0.4161, 0.1209], ["O", 0.4764, 0.6048, 0.6668], ["N", 0.9418, 0.0906, 0.0353], ["Hf", 0.6221, 0.755, 0.2873], ["O", 0.6492, 0.1027, 0.8127], ["O", 0.4426, 0.8221, 0.0111], ["Ta", 0.077, 0.9962, 0.0751], ["O", 0.2799, 0.7331, 0.6929], ["O", 0.0283, 0.2503, 0.2147], ["Ta", 0.8214, 0.7352, 0.8086], ["O", 0.2622, 0.8908, 0.1458]]}, "structure_after_r2scan": {"lattice_angstrom": [[10.948, -0.018, 0.073], [-0.018, 11.134, -0.013], [0.073, -0.013, 11.114]], "sites_fractional": [["Hf", 0.5159, 0.011, 0.7208], ["O", 0.4033, 0.3288, 0.9547], ["N", 0.0196, 0.8221, 0.0597], ["O", 0.1795, 0.1752, 0.7166], ["Hf", 0.0501, 0.6239, 0.3545], ["Hf", 0.563, 0.2332, 0.9232], ["Ta", 0.4439, 0.3221, 0.4056], ["Hf", 0.2788, 0.4736, 0.9337], ["O", 0.2704, 0.0493, 0.3563], ["N", 0.871, 0.4037, 0.1084], ["N", 0.8944, 0.6369, 0.9411], ["Hf", 0.7098, 0.1882, 0.4227], ["N", 0.7467, 0.368, 0.8241], ["O", 0.5933, 0.017, 0.5517], ["N", 0.6415, 0.5517, 0.3195], ["Hf", 0.9528, 0.1157, 0.6031], ["Hf", 0.5708, 0.5471, 0.5008], ["N", 0.2763, 0.444, 0.7408], ["Hf", 0.7847, 0.4833, 0.9675], ["Ta", 0.8039, 0.4962, 0.2723], ["O", 0.7109, 0.1724, 0.0362], ["O", 0.1158, 0.4809, 0.2752], ["O", 0.916, 0.085, 0.7743], ["O", 0.8944, 0.5239, 0.4079], ["Ta", 0.1394, 0.1606, 0.3159], ["Hf", 0.0321, 0.7799, 0.5955], ["O", 0.4803, 0.6866, 0.201], ["O", 0.0244, 0.7424, 0.7819], ["Hf", 0.7066, 0.8575, 0.5531], ["Hf", 0.3535, 0.9824, 0.0048], ["Hf", 0.3344, 0.2724, 0.7037], ["O", 0.7104, 0.6004, 0.1071], ["O", 0.6942, 0.5101, 0.6334], ["O", 0.5752, 0.8394, 0.7197], ["Hf", 0.8364, 0.7523, 0.0833], ["Hf", 0.2899, 0.5697, 0.6068], ["O", 0.6852, 0.6283, 0.8434], ["Hf", 0.3262, 0.7164, 0.1122], ["O", 0.2512, 0.7198, 0.9354], ["N", 0.8451, 0.7712, 0.6363], ["Hf", 0.2177, 0.0072, 0.7385], ["N", 0.8424, 0.0058, 0.5101], ["O", 0.3522, 0.5324, 0.0981], ["N", 0.7944, 0.8656, 0.912], ["O", 0.0673, 0.1738, 0.4649], ["Ta", 0.7067, 0.3408, 0.6571], ["Hf", 0.3452, 0.2514, 0.1206], ["O", 0.528, 0.9166, 0.3045], ["O", 0.3601, 0.0135, 0.6162], ["N", 0.5318, 0.1501, 0.3411], ["O", 0.3327, 0.847, 0.4318], ["O", 0.0855, 0.949, 0.6347], ["Hf", 0.8098, 0.05, 0.9064], ["O", 0.7764, 0.3211, 0.306], ["O", 0.9128, 0.6428, 0.2178], ["Hf", 0.5643, 0.5035, 0.8015], ["Hf", 0.5313, 0.5149, 0.1493], ["N", 0.7752, 0.0847, 0.2729], ["O", 0.5311, 0.3266, 0.7375], ["O", 0.2014, 0.3351, 0.0409], ["O", 0.1999, 0.7029, 0.2544], ["N", 0.8207, 0.2428, 0.5749], ["O", 0.3748, 0.9266, 0.822], ["O", 0.7129, 0.8593, 0.165], ["O", 0.3626, 0.2342, 0.5305], ["O", 0.4781, 0.3606, 0.2234], ["Hf", 0.1944, 0.8725, 0.3246], ["O", 0.5848, 0.7333, 0.4783], ["Hf", 0.851, 0.2135, 0.156], ["Hf", 0.4185, 0.748, 0.8055], ["O", 0.1773, 0.9883, 0.9209], ["Hf", 0.8935, 0.9453, 0.3498], ["N", 0.1082, 0.5383, 0.9888], ["Hf", 0.6019, 0.0492, 0.2012], ["O", 0.1199, 0.6199, 0.534], ["N", 0.4765, 0.1155, 0.0637], ["O", 0.6004, 0.4292, 0.9936], ["Hf", 0.4232, 0.0042, 0.4411], ["O", 0.4142, 0.145, 0.8149], ["O", 0.7727, 0.8147, 0.3853], ["Ta", 0.0738, 0.7001, 0.9411], ["O", 0.2254, 0.1112, 0.1088], ["N", 0.0317, 0.8126, 0.4104], ["O", 0.276, 0.2728, 0.2945], ["N", 0.3958, 0.4854, 0.4653], ["O", 0.4367, 0.5884, 0.896], ["N", 0.058, 0.0069, 0.2565], ["N", 0.5982, 0.3397, 0.4917], ["Hf", 0.0649, 0.4182, 0.125], ["O", 0.4776, 0.6034, 0.6692], ["N", 0.9393, 0.0855, 0.0382], ["Hf", 0.6188, 0.7571, 0.2949], ["O", 0.6475, 0.0983, 0.8179], ["O", 0.445, 0.8255, 0.0057], ["Ta", 0.0763, 0.9936, 0.0756], ["O", 0.2812, 0.7314, 0.6923], ["O", 0.0275, 0.25, 0.2135], ["Ta", 0.8224, 0.7354, 0.809], ["O", 0.2646, 0.8922, 0.1427]]}, "run_times": ["r²SCAN and HSE06 on the channel's crystal in our DFT code (8 atoms): 8 s on 16 vCPUs (Intel Xeon).", "melt, quench and vibrations of the glass with PET-MAD, 6 runs (99 atoms): 2,297 to 2,352 s each on 4 vCPUs (AMD EPYC).", "r²SCAN relaxation of the glass in our DFT code, 6 runs (99 atoms): 277 to 513 s each on 16 vCPUs (Intel Xeon).", "levels of the glass in our DFT code, once with HSE06 and twice with dielectric-dependent PBE0, 6 runs (99 atoms): 551 to 1,464 s each on 16 vCPUs (Intel Xeon).", "melt and quench of the insulator on the channel with PET-MAD, 10 runs (277 atoms): 806 to 3,951 s each on 16 vCPUs (AMD EPYC, Intel Xeon).", "r²SCAN relaxation of the stack in our DFT code, 10 runs (373 atoms): 247 to 814 s each on 16 vCPUs (Intel Xeon)."]}